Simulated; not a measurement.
{"formula": "Sr6InGa", "space_group": "I4/mmm", "property": "plasma frequency and Fermi velocity", "method": {"name": "r²SCAN", "program": "The DFT code and BoltzTraP2 26.3.1", "known_error": "In our tests on 28 metals, its plasma frequencies missed the measured ones by 13% in the median and were mostly too high, most of all in the magnets Fe and FeSn, at 1.7 and 2.6 times the measured."}, "notes": ["BoltzTraP2 interpolated the bands from 387 irreducible k-points. The sums over the Fermi surface are at 300 K, without spin–orbit coupling. The plasma frequency is Drude's, unscreened. All electrons are taken to have one mean free path λ, which isn't calculated. Correlations that make electrons heavier are left out.", "These are the figures of the magnetic order that is given, and can change much with that order."], "caution": "The crystal's structure or ground state is in some doubt; see the notes after the results.", "structure": {"cell": {"a": 5.758, "c": 20.965}, "sites": [["Sr", "4e", 0, 0, 0.2492], ["Sr", "8g", 0, 0.5, 0.0903], ["In", "2a", 0, 0, 0], ["Ga", "2b", 0, 0, 0.5]], "relaxed_in": "r²SCAN", "starting_structure": "a calculated one from the Alexandria database"}, "values": {"plasma_frequency_eV": 3.18, "rms_fermi_velocity_1e5_m_per_s": 4.93, "resistivity_times_mean_free_path_1e-16_ohm_m2": 25.6, "lowest_plasma_frequency_eV": 3.17, "highest_plasma_frequency_eV": 3.21, "resistivity_times_mean_free_path_along_best_axis_1e-16_ohm_m2": 24.1, "resistivity_times_mean_free_path_along_worst_axis_1e-16_ohm_m2": 26.4, "spin_polarisation_of_current_percent": 7}, "ground_state": {"method": "r²SCAN", "program": "dft", "energy_above_hull_meV_per_atom": 65, "magnetic_order": "ferromagnetic", "kind_of_order_is_decided_in_this_method": false}, "notes_on_the_results": {"notes": ["The plasma frequency is 3.17 eV in the ab plane and 3.21 along c, with a root mean square of 3.18.", "The resistivity times λ is 26.4 × 10⁻¹⁶ Ω m² in the ab plane and 24.1 along c, with a harmonic mean of 25.6.", "The mean plasma frequency is 2.33 eV for the majority spin and 2.17 eV for the minority spin, which add in squares. In these sums the two spins have 0.43 and 0.27 states per eV and atom, with root-mean-square velocities of 4.59 and 5.44 × 10⁵ m/s. With one relaxation time, the current's spin polarisation is 7%, in favour of the majority spin.", "The remaining notes are on the crystal's structure and ground state.", "DFT often gives a metal weak moments that the real one lacks, so this one's may not be real."]}, "run_times": {"this_property": ["r²SCAN single point with band energies, 7 runs (8 atoms, 243 k-points, spin-polarised): from 14 s (bands at 30 k-points) to 38 s (bands at 320 k-points) on 16 vCPUs (AMD EPYC), summing to 3.3 min.", "BoltzTraP2, band interpolation and Boltzmann transport, 4 runs (8 atoms): from 3 s (13 bands, 65 irreducible k-points) to 7 s (14 bands, 387 irreducible k-points) on 4 vCPUs (AMD EPYC), summing to 19 s.", "Together these used 54 vCPU-minutes."]}}